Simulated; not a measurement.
{"formula": "Ba2Rh2In3", "space_group": "C2/m", "property": "surface energy and work function", "of": {"face": "(0 0 1)", "terminations": ["Rh, with Ba at 0.18 Å beneath it as cut", "In, with Rh at 1.52 Å beneath it as cut"]}, "method": {"name": "r²SCAN on a slab", "program": "dft", "known_error": "In our r²SCAN tests, work functions were 0.2 eV too low on average and up to 0.7 (37 faces of 16 crystals), and five elements' mean surface energies within 21% of measurement; compounds' are untested."}, "notes": ["The surface stress is rough: in our test on one face of a metal, it went from 0.8 to 1.9 N/m with the mesh and the thickness.", "The slab's two sides differ, so its energy and stress are their means, and any pair of numbers is in the order of the terminations.", "The slab is bare and stoichiometric. A learned potential (PET-OMat) chose its cut and starting positions, from which r²SCAN relaxed it, with its middle held. A reconstruction may have been missed, and no other thickness was tried."], "values": {"mean_surface_energy_J_per_m2": 0.79, "work_function_eV": [2.37, 3.66], "mean_tensile_surface_stress_averaged_over_directions_N_per_m": 0.3, "outer_atoms_move_out_from_slab_middle_A": [{"Rh": -0.34}, {"In": -0.13}]}, "structure": {"cell": {"a": 11.587, "b": 4.377, "c": 8.278, "beta": 118.2}, "sites": [["Ba", "4i", 0.3603, 0, 0.2335], ["Rh", "4i", 0.3826, 0, 0.7914], ["In", "2a", 0, 0, 0], ["In", "4i", 0.1492, 0, 0.4385]], "relaxed_in": "r²SCAN", "starting_structure": "a calculated one from the Alexandria database", "slab": {"atoms": 14, "thickness_A": 14.6, "surface_cell": {"a": 4.38, "b": 6.19, "gamma": 110.7}}}, "ground_state": {"method": "r²SCAN", "program": "dft", "energy_above_hull_meV_per_atom": 12, "magnetic_order": "none"}, "notes_on_the_results": {"notes": ["The cut breaks 11.8 Ba–In (3.68 to 3.76 Å), 7.9 Ba–Rh (3.79 Å), 7.9 Rh–In (2.72 Å), 3.9 In–In (3.20 Å) and 3.9 Rh–Rh (3.23 Å) bonds per nm², for the two new faces together.", "Another cut of this face gives 0.77 J/m²."]}, "run_times": {"this_property": ["The learned potential PET-OMat, first guess at the structure, which DFT may not use (7 atoms): 9 s on 4 vCPUs (AMD EPYC).", "The learned potential PET-OMat, screening and relaxations of candidate slabs, 3 runs (at most 112 atoms): from 30 s (1 face) to 3.1 min (14 faces) on 16 vCPUs (AMD EPYC), summing to 4.2 min.", "r²SCAN relaxation in a fixed cell, 4 runs (cell with vacuum): from 21 s (14 atoms, 81 k-points, 5 steps) to 2.4 min (28 atoms, 30 k-points, 5 steps) on 16 vCPUs, summing to 5.5 min.", "r²SCAN single point, 8 runs: from 25 s (7 atoms, 1,260 k-points) to 88 s (28 atoms, 63 k-points, cell with vacuum) on 16 vCPUs, summing to 7.1 min.", "Together these used 4.5 vCPU-hours.", "These runs were for 4 cuts of its faces together."]}}